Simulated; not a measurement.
{"fragment": "CH3CHCHC", "formula": "C4H5", "face": "TiSi(210)", "about": "Part of a network of reactions for the thermal atomic layer deposition of TiSi on itself. The slab was cut from the crystal at rev-vdW-DF2's lattice (a = 6.520, b = 3.632, c = 4.994 Å), and is 8.2 Å thick, with its lowest 56% of atoms held and Si outermost. In rev-vdW-DF2 it had the lowest surface energy of 38 endings of 9 low-index faces that aren't polar, each in its smallest cell, at chemical potentials midway between those of the film's equilibria with its two neighbouring solids. In rev-vdW-DF2's tests of this slab with Cl, CO and an adatom, a finer k-mesh than the energies' moved an energy of adsorption by up to 0.005 eV (0.3%), a wider cell (where the site was the same) by 0.006 eV (0.4%), and more held layers by 0.03 eV (1.6%), where the percentages are of those energies' mean size.", "method": "Plane-wave PAW DFT. rev-vdW-DF2 made the structures and vibrations, from starts that learned potentials proposed, and r²SCAN+rVV10, optB88-vdW and RPBE are single points on those structures. optB88-vdW is close kin to rev-vdW-DF2, so their agreement shows little, and RPBE has no dispersion, so it binds large fragments too weakly. A star marks what is adsorbed. Each fragment is alone in its cell on a clean face, where a film that grows is crowded and rough. Energies are electronic, with no zero-point energy unless they say so. The slab is Ti32Si32, with its lowest 36 atoms held, in a cell of 0.97 nm² by 25 Å, with a dipole correction. Its k-mesh is 2×2 shifted for structures and 3×3 shifted for energies, which are extrapolated from a Gaussian smearing of 0.2 eV. Each energy had a search for lower electronic states. rev-vdW-DF2's also tested for a magnet, and the other methods have spin only where it found one. Free molecules and solids were relaxed in rev-vdW-DF2 too, in cells and meshes of their own, and each method has one cutoff for them and the slab. Atoms count as bonded within 1.22 times the sum of their covalent radii plus 0.1 Å, and hollows of different stacking aren't told apart. Wavenumbers are with the slab held still, so by the reduced mass the stretch of a bond to one of its atoms is too low, by up to about half where that atom is much the lighter.", "search": "The learned potential PET-MAD relaxed 112 starts, which were made by docking it at random sites. It then tried 64 changes to the lowest. Another learned potential relaxed 144 more starts. DFT relaxed 5 of the proposed structures.", "known_errors": ["Against 9 binding energies of H, O and small molecules on Ru, Rh and Ir, derived from measurements, the mean absolute error was 0.33 eV (29% of the mean size) in rev-vdW-DF2, 0.49 (43%) in r²SCAN+rVV10, 0.33 (29%) in optB88-vdW and 0.29 (25%) in RPBE. In rev-vdW-DF2, all of them were too strong. RPBE's error is mostly that of NH₃ and two alkanes, which it binds too weakly or not at all. In rev-vdW-DF2, 7 differences between them of over 0.2 eV (0.61 on average) were 25% off, and 100% had the right sign. So rev-vdW-DF2 missed our pass mark (0.2 eV and 25%, with differences under 50% off and 85% right in sign). Trends between faces are barely tested. No measured case had a halogen, a precursor or a large ligand, or was on Mo or a compound.", "A random 75 early fragments were searched again, about three times as hard and from another seed. In rev-vdW-DF2 that found a state over 0.1 eV lower (3% of a mean formation energy) in 6 of them, by at most 0.8 eV. The larger ones among them had had about 50 to 65 starts on PET-MAD, where later ones have 112."], "first_starts_that_became_something_else_on_PET-MAD": {"cyclo[CCH(CH3)CH]*": 1}, "formation_energy_eV": {"reaction": "4 CH4(g) → CH3CHCHC* + 5.5 H2(g)", "rev-vdW-DF2": 3.45, "r²SCAN+rVV10": 3.95, "optB88-vdW": 3.41, "RPBE": 4.74, "range": "1.33 eV, 34% of their mean size (0.54 eV without RPBE)", "signs": "agree"}, "in_rev-vdW-DF2": {"bonded": "C to 1 Si and 2 Ti; C to 1 Ti (×2)", "bonds_to_the_slab_Å": {"C1–Si(s)": [1.9], "C1–Ti(s)": [2.07, 2.16], "C2–Ti(s)": [2.35], "C4–Ti(s)": [2.52]}, "own_bonds_Å": {"C1–C2": 1.43, "C2–H3": 1.1, "C2–C4": 1.39, "C4–H5": 1.1, "C4–C6": 1.5, "C6–H7": 1.1, "C6–H8": 1.1, "C6–H9": 1.1}, "bader_charge_e": -1.43, "bader_charges_e": {"C1": -1.3, "C2": -0.09, "H3": 0.03, "C4": -0.15, "H5": 0.02, "C6": 0.04, "H7": 0.01, "H8": 0.01, "H9": 0.01}, "work_function_eV": {"clean": 4.59, "with_it": 4.31}, "d_band_centre_of_the_bonded_atoms_when_clean_eV": 1.05, "largest_move_of_a_slab_atom_Å": 0.14, "wavenumbers_cm-1": "73 104 173 221 251 261 327 443 460 624 747 895 928 1003 1088 1180 1241 1273 1360 1424 1431 1500 2920 2969 2979 2995 3013", "poses_and_their_eV_above_it_on_the_structures_mesh": [["C to 1 Si and 2 Ti; C to 1 Ti (×2)", 0.0], ["C to 1 Si and 2 Ti; C to 1 Ti (×2)", 0.14], ["C to 1 Si and 2 Ti; C to 1 Ti; C to 2 Ti", 0.25], ["C to 1 Si and 2 Ti; C to 1 Ti", 0.26], ["C to 1 Si and 2 Ti; C to 1 Ti", 0.34]], "structure_Å": "C1 0.00 0.00 0.79; C2 -0.95 -0.26 1.81; H3 -1.04 -1.29 2.16; C4 -1.95 0.62 2.22; H5 -1.81 1.69 2.00; C6 -3.00 0.27 3.22; H7 -3.19 -0.81 3.24; H8 -3.96 0.78 3.01; H9 -2.69 0.59 4.23; Ti(s) 1.03 -0.93 -0.76; Ti(s) -1.85 0.32 -0.28; Si(s) 0.38 1.70 0.03"}, "run_times": ["a search for a fragment's poses with the learned potential PET-MAD (73 atoms): 357 s on 16 vCPUs (AMD EPYC).", "relaxations with a learned potential, and not DFT (73 atoms): 26 s on one shared H100.", "rev-vdW-DF2 relaxation of a slab, 6 runs (64 to 73 atoms): 52 to 666 s each on 16 vCPUs (AMD EPYC, Intel Xeon).", "rev-vdW-DF2 single point on a slab, with a search for lower electronic states, 3 runs (64 to 73 atoms): 60 to 595 s each on 16 vCPUs (AMD EPYC, Intel Xeon).", "r²SCAN+rVV10 single point on a slab, with a search for lower electronic states, 2 runs (64 to 73 atoms): 88 to 346 s each on 16 vCPUs (AMD EPYC, Intel Xeon).", "optB88-vdW single point on a slab, with a search for lower electronic states, 2 runs (64 to 73 atoms): 72 to 74 s each on 16 vCPUs (Intel Xeon).", "RPBE single point on a slab, with a search for lower electronic states, 2 runs (64 to 73 atoms): 32 to 33 s each on 16 vCPUs (AMD EPYC, Intel Xeon).", "rev-vdW-DF2 force constants of an adsorbate by finite differences in the DFT code, 2 runs (73 atoms): 880 to 2,095 s each on 16 vCPUs (Intel Xeon)."]}